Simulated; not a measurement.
{"formula": "CrRh2Ir", "space_group": "P4/mmm", "property": "Bader charges", "method": {"name": "r²SCAN, with Bader's analysis of the density", "program": "our DFT code", "known_error": "In our tests on over 100 crystals, our DFT code's and VASP's mean charges of an element differed by 0.01 e in the median, and by about 0.3 e at most, in perchlorates, where our DFT code's match a calculation with all the electrons."}, "notes": ["A Bader charge is not an oxidation state: in a salt it's usually smaller, and in an alloy it also counts how the atoms share the space.", "Our own script averages the atoms' charges, and gives any maximum of the density on a bond between two like atoms of a non-metal or metalloid to those atoms.", "Electrons between the atoms, as in an electride, count as an atom's unless the density has a maximum there.", "The values leave out spin–orbit coupling.", "The remaining notes are on the crystal's structure and ground state.", "r²SCAN puts the magnetic metals Cr, Fe and Co too low in energy beside many of their compounds, so one that has been made can seem unstable, most of all where that element is among its competing phases.", "r²SCAN can give a metal moments that are too large, or that the real one lacks, and can choose the wrong order."], "caution": "The crystal's structure or ground state is in some doubt; see the notes after the results.", "structure": {"cell": {"a": 3.785, "c": 3.807}, "sites": [["Cr", "1a", 0, 0, 0], ["Rh", "2e", 0, 0.5, 0.5], ["Ir", "1c", 0.5, 0.5, 0]], "relaxed_in": "r²SCAN", "starting_structure": "a calculated one from the Open Quantum Materials Database"}, "values": {"mean_charges_e": {"Cr": 1.08, "Rh": -0.25, "Ir": -0.58}, "mean_basin_volumes_Å3": {"Cr": 9.3, "Rh": 14.3, "Ir": 16.6}}, "ground_state": {"method": "r²SCAN", "program": "our DFT code", "energy_above_hull_meV_per_atom": 6, "magnetic_order": "antiferromagnetic", "kind_of_order_is_decided_in_this_method": false}, "notes_on_the_results": {"notes": ["The remaining notes are on the crystal's structure and ground state.", "The magnetic order is undecided, since the lowest states are too close to rank with confidence."]}, "run_times": {"this_property": ["Our DFT code, r²SCAN single point with Bader charges (8 atoms, 2,025 k-points, spin-polarised): 25 s on 16 vCPUs (AMD EPYC)."]}}